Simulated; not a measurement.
{"formula": "Hf5CoRh4", "space_group": "P4/mmm", "property": "magnetocrystalline anisotropy and orbital moments", "method": {"name": "r²SCAN with spin–orbit coupling, in the projected form, by second variation, summed by tetrahedra", "program": "dft", "known_error": "On 20 ferromagnetic metals in our tests, given their measured structures and orders, it had the measured easy direction for 16 and the anisotropy constant within a factor of two for 10, but another order can reverse its sign. r²SCAN has no unique form for spins that can tilt. On 60 random magnets with small cells, in the DFT code but with smearing, older PAW data and coarser k-meshes, the spin–orbit part in its multicollinear form, which we trust less, differed from the projected form's by a median of 21%, and had the other sign for 6. In the projected form, second variation came within 10% of self-consistent runs for 56 of the 58 of those that had both."}, "notes": ["With so heavy an element, second variation can be a third off a self-consistent result.", "The anisotropy is for 0 K, and includes the dipolar energy. We haven't tested the orbital moments against measurements.", "An element's sites are numbered as they come in the structure.", "The remaining notes are on the crystal's structure and ground state.", "r²SCAN puts the magnetic metals Cr, Fe and Co too low in energy beside many of their compounds, so one that has been made can seem unstable, most of all where that element is among its competing phases.", "r²SCAN can give a metal moments that are too large, or that the real one lacks, and can choose the wrong order."], "caution": "The crystal's structure or ground state is in some doubt; see the notes after the results.", "values": {"anisotropy_constant_MJ_per_m3": 0.031, "anisotropy_energy_meV_per_magnetic_atom": 0.033, "easy_axis": "c", "direction_is_clear_of_the_k_point_error": true, "orbital_moments_μB": {"spins along c": {"Hf3": -0.003, "Co": 0.073, "Rh1": 0.001, "Rh2": 0.003}, "spins along a": {"Hf3": 0.0, "Co": 0.074, "Rh1": 0.003, "Rh2": 0.009}}}, "structure": {"cell": {"a": 3.272, "c": 15.872}, "sites": [["Hf", "1a", 0, 0, 0], ["Hf", "2g", 0, 0, 0.201], ["Hf", "2g", 0, 0, 0.4028], ["Co", "1d", 0.5, 0.5, 0.5], ["Rh", "2h", 0.5, 0.5, 0.0999], ["Rh", "2h", 0.5, 0.5, 0.2995]], "relaxed_in": "r²SCAN", "starting_structure": "a calculated one from the Alexandria database"}, "ground_state": {"method": "r²SCAN", "program": "dft", "energy_above_hull_meV_per_atom": 50, "magnetic_order": "antiferromagnetic", "kind_of_order_is_decided_in_this_method": false}, "notes_on_the_results": {"notes": ["In the calculated order, spins are parallel out to 14.63 Å, and opposed in all of the Co–Co pairs at 15.87 Å and in all at 16.21 Å. The real crystal's pattern can be another.", "Spin–orbit coupling is added to the collinear state by second variation. In r²SCAN the spin moments within atomic spheres are Hf3 ±0.04, Co ±1.67, Rh2 ±0.09 μB.", "The easy axis is c. Spins at right angles to it, along a, cost 0.0326 meV per magnetic atom more, so K = 0.0307 MJ/m³, to within about 0.0070 from the k-points and how they are summed.", "In meV per magnetic atom, the energy along a less that along c is made of +0.071 from spin–orbit coupling in second variation with smearing, −0.015 from removing the smearing and −0.023 from the dipolar fields between the atoms (without a sample's shape). Half the change in each element's spin–orbit energy is Hf +0.088, Co −0.030, Rh +0.028. That splits what two elements cause together equally between them, and would add up to the first part if second order were exact.", "Orbital moments are means over a site's atoms, projected on orthogonalised (Löwdin) atomic orbitals, in second variation, and positive where parallel to the atom's spin.", "The dipolar part is summed over the spin density of the run without spin–orbit coupling. It leaves out each atom's field on itself, taking an atom to be all the points that lie nearest to it.", "In its projected form, r²SCAN sees the spin density only along the direction that is being tested, so a tilt of the spins away from that direction has no exchange field.", "The finest k-mesh has 1,296 points. The directions' energies are summed on it by tetrahedra, which have no smearing but converge more slowly with the k-mesh. The density, the spin and orbital moments and the elements' shares have a Gaussian smearing of 0.1 eV. The PAW data and the cutoff, of 561 eV, are the defaults of the DFT code.", "The remaining notes are on the crystal's structure and ground state.", "The magnetic order is undecided, since the lowest states are too close to rank with confidence."]}, "run_times": {"this_property": ["r²SCAN single point (20 atoms, 162 k-points, spin-polarised): 60 s on 16 vCPUs (Intel Xeon).", "NumPy and SciPy, dipolar sum over the spin density: 10 s on 16 vCPUs (Intel Xeon).", "r²SCAN single point with force-theorem magnetic anisotropy, continued from the converged state, 2 runs (20 atoms, 162 k-points, spin-polarised): 2.4 min and 7.2 min (1,296-point k-mesh for the non-self-consistent bands) on 16 vCPUs (Intel Xeon).", "Together these used 2.9 vCPU-hours."]}}